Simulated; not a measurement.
{"material": "amorphous Sb₂₄Te₃₉Se₃₇", "nominal_atomic_percent": {"Sb": 24.0, "Se": 37.0, "Te": 39.0}, "how_its_cells_were_made": "A learned potential (a NEP) cooled 6 melts of about 100 atoms (starting temperature 1200 K) at 0.7 K/ps, under 0.3 GPa, and another, PET-MAD, annealed them. VASP, in r²SCAN+rVV10 without spin, then relaxed each glass's atoms and volume at 0 K. The melts were cooled under a load, which was chosen to bring six trial glasses near their measured densities. So fast a quench leaves more disorder than a real glass has, and the composition may really crystallise or unmix.", "cell": "Number 1 of 6. One cell's values scatter about the glass's.", "atoms_in_the_cell": {"Sb": 24, "Se": 37, "Te": 39}, "structure": {"method": "A learned potential's quench, last relaxed in r²SCAN+rVV10 by our DFT code.", "cubic_cell_side_angstrom": 14.907, "positions_angstrom": {"Sb": [[10.73, 0.61, 3.29], [10.29, 8.98, 10.37], [12.95, 0.88, 0.12], [0.41, 13.68, 8.9], [8.27, 3.84, 11.31], [12.9, 5.51, 11.48], [7.79, 5.76, 3.45], [0.71, 6.31, 3.16], [9.02, 12.69, 0.96], [6.65, 9.07, 5.04], [7.17, 1.79, 3.8], [1.78, 14.0, 12.67], [13.4, 10.72, 11.55], [14.63, 2.36, 11.68], [0.25, 2.04, 4.31], [9.7, 12.72, 7.79], [0.1, 5.52, 6.51], [3.99, 7.99, 7.57], [13.41, 8.99, 4.84], [1.7, 2.39, 8.01], [12.1, 12.27, 5.05], [7.78, 1.32, 7.58], [1.52, 8.12, 10.44], [11.47, 5.47, 4.71]], "Se": [[8.69, 3.74, 4.87], [2.11, 3.53, 5.7], [3.92, 0.37, 13.66], [1.04, 8.53, 4.53], [1.33, 7.98, 7.82], [10.35, 10.74, 6.17], [13.64, 13.4, 11.73], [0.9, 10.68, 10.58], [3.92, 9.38, 9.72], [14.62, 0.79, 7.38], [5.33, 2.5, 5.46], [0.17, 4.41, 8.85], [9.56, 7.7, 4.47], [12.81, 6.96, 3.05], [0.88, 1.34, 13.77], [9.69, 13.08, 3.44], [13.28, 3.53, 5.51], [8.32, 10.52, 11.0], [10.42, 4.81, 9.01], [0.52, 3.34, 2.04], [11.43, 14.28, 6.57], [8.26, 10.1, 1.75], [6.01, 12.53, 3.04], [13.6, 7.74, 10.46], [5.05, 14.57, 2.44], [0.13, 4.72, 12.78], [9.22, 8.05, 8.19], [4.24, 9.86, 5.74], [3.79, 9.12, 13.37], [6.02, 3.14, 12.53], [7.56, 13.66, 6.57], [11.97, 10.81, 9.39], [13.23, 0.07, 3.2], [2.19, 0.1, 10.3], [6.34, 6.5, 5.5], [10.35, 0.47, 0.66], [14.13, 11.24, 6.65]], "Te": [[8.01, 14.51, 12.3], [8.31, 10.04, 13.58], [13.59, 13.02, 14.39], [14.12, 11.29, 2.15], [11.98, 1.81, 12.5], [7.13, 9.53, 7.83], [5.43, 0.82, 9.13], [2.11, 11.4, 1.73], [6.34, 3.54, 1.75], [0.73, 7.54, 0.53], [12.68, 4.56, 0.43], [7.61, 4.47, 8.6], [11.47, 6.51, 13.8], [2.78, 14.79, 3.73], [11.48, 2.53, 8.6], [4.7, 12.02, 11.44], [6.15, 12.96, 9.19], [2.63, 12.61, 7.4], [4.2, 5.48, 10.98], [5.13, 11.01, 1.14], [3.69, 6.58, 14.17], [10.65, 4.0, 2.2], [9.66, 0.74, 9.71], [5.71, 13.44, 13.62], [6.03, 7.58, 10.97], [7.65, 1.79, 14.0], [12.59, 7.2, 6.97], [10.79, 11.37, 14.06], [4.67, 4.28, 8.49], [4.56, 8.42, 2.43], [8.18, 6.43, 12.46], [13.35, 9.13, 0.46], [6.09, 7.11, 0.51], [10.44, 8.75, 2.26], [1.85, 10.65, 13.96], [1.04, 12.42, 5.14], [3.24, 3.58, 1.8], [3.61, 5.71, 3.58], [4.05, 0.3, 6.3]]}}, "density": {"method": "The volume that VASP's r²SCAN+rVV10 gave after the learned potential's quench.", "known_error": "It was about 4% under the measured density in 32 chalcogenide glasses and films.", "g_per_cm3": 5.42}, "thermal_conductivity": {"method": "Calculated by the harmonic theory of Allen and Feldman, in r²SCAN+rVV10 without spin, by our plane-wave PAW DFT code. That relaxed the cell's atoms again at its volume, to 0.003 eV/Å, and found its force constants by perturbation theory, at 300 eV and Γ. They were interpolated to 4×4×4 wavevectors. The long-ranged forces of the Born charges are left out in this cell, where the filled and empty levels at that k-point, which may be a defect's, lie within 0.5 eV, and the levels there are smeared by 0.05 eV. A mode's diffusivity sums its couplings to the others by the heat flux, and we gave that sum's delta function a Gaussian's standard deviation of 0.29 meV, which is four spacings of the lower half of the modes. The modes have Bose–Einstein statistics, and the structure is frozen at every temperature. Anharmonicity, the long free paths of sound waves, any electrons' heat and a film's interfaces are left out.", "known_error": "It usually reads low, and it failed its check on changes. For about 35 chalcogenide glasses and films at room temperature, it gave a median of about 0.75 of the measured value, and 0.6 to 1.15 for eight in ten. Most bulk selenides read about 0.7, as did Ge₂Sb₂Te₅, the best-measured film, while one laboratory's films and two Te-rich glasses mostly read high. It followed the changes among bulk Ge–Ga–Se glasses, but among like tellurides it did worse than assuming none. Other temperatures are unchecked, and many such glasses soften or crystallise below 600 K.", "at_300_k_w_per_m_k": 0.142, "along_x_y_and_z_at_300_k_w_per_m_k": [0.156, 0.14, 0.13], "by_temperature_w_per_m_k": {"100 K": 0.132, "150 K": 0.138, "200 K": 0.14, "250 K": 0.141, "300 K": 0.142, "400 K": 0.143, "500 K": 0.143, "600 K": 0.143}}, "run_times": ["r²SCAN+rVV10 relaxation, perturbation theory and Allen–Feldman sums in our DFT code (100 atoms): 2,928 s on 16 vCPUs (AMD EPYC)."]}